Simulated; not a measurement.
{"formula": "Ga4Al2O9", "space_group": "P-3c1", "property": "large polarons", "method": {"name": "r²SCAN, by Fröhlich's model and Feynman's solution of it, from the band masses, the Born charges and the vibrations at Γ", "program": "dft", "known_error": "In our tests on six simple semiconductors and halides, the electrons' coupling lay within 20% of the value that follows from measurements in five (listed by Devreese, arXiv:cond-mat/0004497) and was half of it in CuCl (whose measured phonon we took from memory), and holes, edges of d or f bands and compounds of Pb, Bi or Po weren't tested."}, "notes": ["Masses are in electron masses, at the polar phonons' energy from each band edge, and α is the Fröhlich coupling. The model leaves out short-range forces, which can trap a carrier whatever its α.", "Here k is in the reciprocal vectors of the cell that is given.", "The remaining notes are on the crystal's structure and ground state.", "The gap in r²SCAN is typically 20 to 30% too narrow, by our tests."], "values": {"electron_frohlich_coupling": 1.38, "electron_polaron_binding_meV": 121, "electron_polaron_mass_m_e": 0.41, "hole_frohlich_coupling": null, "hole_polaron_binding_meV": null, "hole_polaron_mass_m_e": null, "mean_longitudinal_polar_phonon_meV": 86}, "structure": {"cell": {"a": 4.91, "c": 13.298}, "sites": [["Ga", "4d", "1/3", "2/3", 0.0228], ["Ga", "4d", "1/3", "2/3", 0.3121], ["Al", "4c", 0, 0, 0.1482], ["O", "6f", 0.2948, 0, 0.25], ["O", "12g", 0.0287, 0.3517, 0.9153]], "relaxed_in": "r²SCAN", "starting_structure": "a calculated one from the Alexandria database"}, "ground_state": {"method": "r²SCAN", "program": "dft", "energy_above_hull_meV_per_atom": 20, "magnetic_order": "none"}, "notes_on_the_results": {"notes": ["ε∞ is 3.66 and ε₀ is 12.7, and 1/ε∞ − 1/ε₀, as a mean over directions, is 0.194. The longitudinal polar modes that screen most lie between 54 and 97 meV.", "Electrons, at Γ: the conductivity mass is 0.32, and α uses ⟨√m⟩² = 0.31. Summed over the polar modes, α is 1.38, and with a mean phonon of 86 meV the length √(ħ/2mω) is 11.8 Å. The polaron is bound by 121 meV, and its mass is 0.41.", "Holes, at a point near k = (0.14, 0.14, 0): the conductivity mass is 2.9, and α uses ⟨√m⟩² = 2.7. Summed over the polar modes, α is 4.05, and with a mean phonon of 86 meV the length √(ħ/2mω) is 4.0 Å. The polaron is bound by 371 meV, and its mass is 9.2. With the band's anisotropy, the coupling adds to the polaron's mass, to first order, as α = 4.86 would in a round band. By direction and band, the masses run from about 0.97 to 8.6 or more, so one mass stands for them only roughly. So heavy a carrier, with so short a length, may really be a small polaron, which this model doesn't describe. The band is no ellipsoid, and by a rough estimate its warping could change the polaron's mass by a tenth to a fifth. Another valley at K, 0.05 eV further from the gap, is left out. None of these numbers for the holes counts as a value, since in some directions their band turns back short of the energy at which its mass is fitted, so that the fitted masses jump from one direction to the next.", "Each band within 0.12 eV of an edge is calculated out to 0.4 Å⁻¹ from it, and interpolated smoothly between the calculated directions. The conductivity mass is from the carriers' mean squared speed in those bands, by Boltzmann's weights. Their kT is set to two fifths of the phonons' energy, so that a parabolic band's current would be carried at that energy.", "For the coupling and the range of masses, a band is taken as a parabola in each direction, which understates α and the polaron's mass where it flattens further out. Where it doesn't reach the phonons' energy, the parabola is fitted where it comes nearest to that, and is rough. In the coupling, a split-off band counts by its Boltzmann factor at 300 K, or is left out if it's over 0.04 eV away and flat in some direction. A polaron's mass is the conductivity mass times the factor that Feynman's whole solution gives for the ellipsoid that best fits its band."]}, "run_times": {"this_property": ["r²SCAN DFPT Γ-point phonons, permittivity and Born charges with their ground state (30 atoms, 50 k-points, further k-points of its own for the field's response): 3.2 min on 4 vCPUs (Intel Xeon 6975P-C).", "r²SCAN single point with band energies, 2 runs (30 atoms, 50 k-points): 11 s (bands at 56 k-points) and 18 s (bands at 197 k-points) on 16 vCPUs (AMD EPYC).", "r²SCAN single point with band energies, 4 runs (30 atoms, 50 k-points): from 11 s (bands at 1 k-point) to 13 s (bands at 8 k-points) on 4 vCPUs (AMD EPYC), summing to 49 s.", "Together these used 24 vCPU-minutes."]}}